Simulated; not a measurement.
{"formula": "ZrCo2Ga3", "space_group": "P6/mmm", "property": "magnetic ordering temperature, exchange couplings and magnons", "method": {"name": "r²SCAN linear response, with a classical Monte Carlo", "program": "The DFT code and UppASD 6.0.2"}, "notes": ["The spins are turned slightly, with all the electrons free to relax, and the energy is mapped on E = −Σ J e·e over pairs of unit vectors, so a positive J favours parallel spins.", "The Curie–Weiss temperature is much rougher than an ordering temperature, and can have the wrong sign where couplings compete.", "A coupling's neighbours are the number of such pairs that an atom of its first site has, on average.", "The remaining notes are on the crystal's structure and ground state.", "r²SCAN puts the magnetic metals Cr, Fe and Co too low in energy beside many of their compounds, so one that has been made can seem unstable, most of all where that element is among its competing phases."], "caution": "Some of these results are doubtful; see the notes after them.", "values": {"neel_temperature_K": 75, "mean_field_temperature_K": 119, "curie_weiss_temperature_K": -41, "model_keeps_the_order": true, "magnon_bandwidth_meV": 230, "fastest_magnon_speed_km_per_s": 82, "mean_spins_with_what_they_induce_μB": {"Co": 0.54}, "chief_couplings": [{"pair": "Co–Co", "distance_Å": 2.9, "neighbours": 3, "spins": "67% opposed", "J_meV": -1.7}, {"pair": "Co–Co", "distance_Å": 3.92, "neighbours": 2, "spins": "opposed", "J_meV": -3.15}, {"pair": "Co–Co", "distance_Å": 4.88, "neighbours": 6, "spins": "33% opposed", "J_meV": 3.66}, {"pair": "Co–Co", "distance_Å": 5.03, "neighbours": 4, "spins": "opposed", "J_meV": -5.08}, {"pair": "Co–Co", "distance_Å": 5.03, "neighbours": 2, "spins": "parallel", "J_meV": -3.29}, {"pair": "Co–Co", "distance_Å": 5.8, "neighbours": 2, "spins": "parallel", "J_meV": 2.6}, {"pair": "Co–Co", "distance_Å": 5.8, "neighbours": 1, "spins": "parallel", "J_meV": 0.87}, {"pair": "Co–Co", "distance_Å": 6.37, "neighbours": 8, "spins": "parallel", "J_meV": -1.55}, {"pair": "Co–Co", "distance_Å": 6.37, "neighbours": 4, "spins": "opposed", "J_meV": -0.63}, {"pair": "Co–Co", "distance_Å": 7.84, "neighbours": 2, "spins": "parallel", "J_meV": 3.39}]}, "structure": {"cell": {"a": 5.027, "c": 3.918}, "sites": [["Zr", "1a", 0, 0, 0], ["Co", "2c", "1/3", "2/3", 0], ["Ga", "3g", 0.5, 0, 0.5]], "relaxed_in": "r²SCAN", "starting_structure": "a calculated one from the Alexandria database"}, "ground_state": {"method": "r²SCAN", "program": "dft", "energy_above_hull_meV_per_atom": 76, "magnetic_order": "antiferromagnetic"}, "notes_on_the_results": {"notes": ["The state that began with all its spins parallel has lost its moments, and lies 9.2 meV per spin above this order in r²SCAN, which is far less than parallel spins do in the model. So its spins don't follow the model, and none of these values can be relied on.", "In this calculation it is a metal.", "All of one atom's couplings add up to: Co +34.6 meV. In such a sum each counts as positive where it favours this order. The model fades them out between 12 and 24 Å, and each sum is of the faded ones, though the chief couplings are given whole. Pairs that the crystal's symmetry relates have different couplings in this order, which no Heisenberg model on a rigid lattice would give. One cause may be that the order strains the cell, so that the pairs' lengths differ from those listed by up to 0.02 Å. The couplings are therefore averaged for all but the magnons, and then add up to: Co +30.8 meV. In the model, parallel spins lie 21 meV per spin above this order, with the structure held.", "In the model this order is stable against every small turn, so no spiral, canting or other order lies lower.", "Moments this small change their size as they turn, which the model leaves out, so the temperatures may be wrong by a factor of two or more. Couplings that oppose this order cancel 62% of those that favour it. The Monte Carlo's figure is sensitive to errors in that share.", "The magnons are from linear spin-wave theory without anisotropy. The long waves' speed in the slowest direction couldn't be settled. The higher magnons would be broadened by the electrons' spin flips. The model holds these small moments at a fixed size, so its magnons may be far off.", "The response is on a k-mesh of 600 points, with a smearing of 0.1 eV.", "A metal's distant couplings converge slowly. In our test on 142 metals of up to 16 atoms, by the force theorem, a k-mesh 1.5 times as fine, with the couplings faded out by 36 Å, changed the mean-field temperature by a median 1%. It changed those stiffnesses and magnon speeds that we would give as values by a median 3%, and one in ten by over 14%, and it reversed the order's stability against small turns in 9 of the metals.", "The remaining notes are on the crystal's structure and ground state.", "DFT often gives a metal weak moments that the real one lacks, so this one's may not be real."]}, "run_times": {"this_property": ["r²SCAN single point (12 atoms, 96 k-points, spin-polarised, light settings): 11 s on 4 vCPUs (AMD EPYC).", "r²SCAN single point with exchange couplings (12 atoms, 600 k-points, spin-polarised): 21 min on 16 vCPUs (Intel Xeon).", "UppASD, classical Heisenberg Monte Carlo temperature scan with the model's ground state and spin waves (4 spins and 2,744 couplings per cell, supercells of some thousands of spins): 5.1 min on 4 vCPUs (Intel Xeon).", "Together these used 5.8 vCPU-hours."]}}